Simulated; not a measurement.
{"formula": "Ga2TeS2", "space_group": "I4_1md", "property": "dielectric response", "method": {"name": "r²SCAN perturbation theory for the field, and r²SCAN+rVV10 finite displacements for the vibrations, at 0 K", "program": "dft", "known_error": "In our tests against measurements, in r²SCAN, electronic permittivities of main-group and closed-shell compounds were typically 4% too high (65 crystals), and static ones under 20 were 4% off (85, mostly measured at room temperature)."}, "notes": ["The indices and the reflectance, at normal incidence, hold well below the gap and above the vibrations, and the polarisability is by Clausius and Mossotti's relation. A single permittivity is a mean over directions, and the single index and the reflectance follow from the mean electronic permittivity. The principal indices are listed lowest first, and the birefringence is their spread.", "Tensors have x along a and y in the plane of a and b, and a Born tensor is that of the atom at its site's listed position, with a row for each direction of the field.", "The listed frequencies are harmonic, at Γ and transverse, with each degenerate set given once. Stability away from Γ wasn't calculated.", "The static permittivity is for a cell that keeps its shape, so it leaves out any part from a piezoelectric strain.", "The values leave out spin–orbit coupling.", "The remaining notes are on the crystal's structure and ground state.", "The gap in r²SCAN+rVV10 is typically 20 to 30% too narrow, by our tests.", "With spin–orbit coupling a gap in r²SCAN+rVV10 is usually too narrow, so it needn't be nearer the real one than the gap without."], "structure": {"cell": {"a": 7.079, "c": 10.12}, "sites": [["Ga", "8b", 0, 0.2222, 0], ["Te", "4a", 0, 0, 0.5883], ["S", "8b", 0, 0.2578, 0.2247]], "relaxed_in": "r²SCAN+rVV10", "starting_structure": "a calculated one from the Materials Project"}, "values": {"static_permittivity": 8.57, "electronic_permittivity": 6.02, "ionic_permittivity": 2.54, "refractive_index": 2.45, "principal_refractive_indices": [2.403, 2.479, 2.479], "birefringence": 0.076, "reflectance_below_the_gap": 0.177, "electronic_polarisability_Å3_per_formula_unit": 18.9, "static_permittivity_tensor": [[9.16, 0, 0], [0, 9.16, 0], [0, 0, 7.38]], "electronic_permittivity_tensor": [[6.15, 0, 0], [0, 6.15, 0], [0, 0, 5.77]], "born_charges_e": [{"site": "Ga", "mean": 2.39, "tensor": [[1.63, 0, 0], [0, 3.4, 0.16], [0, 0.67, 2.14]]}, {"site": "Te", "mean": -1.09, "tensor": [[-1.82, 0, 0], [0, -0.69, 0], [0, 0, -0.74]]}, {"site": "S", "mean": -1.85, "tensor": [[-2.21, 0, 0], [0, -1.56, -0.43], [0, -0.56, -1.77]]}], "infrared_active_frequencies_cm-1": [55, 72, 114, 128, 203, 214, 271, 321, 331, 342, 358], "permittivity_that_each_adds": [0.28, 0.06, 0.11, 0.12, 0.16, 0.03, 1.23, 0.17, 0.32, 0.0, 0.07], "other_optical_frequencies_cm-1": [65, 80, 116, 201, 229, 260, 284, 329, 392], "highest_polar_longitudinal_frequency_cm-1": 374}, "ground_state": {"method": "r²SCAN+rVV10", "program": "dft", "energy_above_hull_meV_per_atom": 0, "magnetic_order": "none"}, "notes_on_the_results": {"notes": ["Of the 2.54 that the ions add to the mean permittivity, 1.23 comes from the vibration at 271 cm⁻¹ (kinetic energy 72% S and 28% Ga), 0.32 from that at 331 cm⁻¹ (80% S and 20% Ga) and 0.28 from that at 55 cm⁻¹ (85% Te and 11% Ga). The polar vibrations' mean frequency, weighted by what each adds and taken over inverse squares, is 133 cm⁻¹.", "The lowest optical vibration's kinetic energy is 85% Te and 11% Ga, and the highest one's 89% S and 11% Ga."]}, "run_times": {"this_property": ["r²SCAN+rVV10 finite-difference Γ-point phonons with their ground state (10 atoms, 75 k-points): 2.1 min on 16 vCPUs (AMD EPYC).", "r²SCAN DFPT permittivity and Born charges with their ground state (10 atoms, 75 k-points, 144-point k-mesh for the field's response in a reduced basis): 1.9 min on 16 vCPUs (AMD EPYC).", "Together these used 63 vCPU-minutes."]}}